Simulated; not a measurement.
{"formula": "RuPtP", "space_group": "Pnma", "property": "Mössbauer parameters", "of": {"nucleus": "99Ru"}, "method": {"name": "r²SCAN", "program": "dft", "known_error": "In our tests its isomer shifts missed 11 measured ones by 0.06 mm/s on average, of a range of 1.9."}, "notes": ["The parameters are for atoms at rest. Velocities are for the γ ray of 89.4 keV. The coupling is eQVzz, for the excited level's tabulated quadrupole moment Q of +231 mb (Stone, IAEA, INDC(NDS)-0833, 2021).", "The isomer shift is against Ru metal, from the density at the nucleus by a straight line that is fitted to the measured shifts of 11 sites. Four of those are complex ions, which we calculated in salts of our own choice. We haven't compared this nucleus's calculated couplings with measured ones.", "Spin–orbit coupling is left out, which can move the gradients at and beside Pt. In our tests it moved some heavy elements' by next to nothing, and Bi's in Bi₂Se₃ by over half."], "caution": "The crystal's structure or ground state is in some doubt; see the notes after the results.", "values": {"sites": {"Ru": {"isomer_shift_mm_per_s": -0.58, "quadrupole_coupling_mm_per_s": -0.23, "Vzz_1e21_V_per_m2": -3.01, "asymmetry": 0.4, "Vzz_axis": "at 39° to its shortest bond (to P)"}}}, "structure": {"cell": {"a": 8.045, "b": 3.846, "c": 5.641}, "sites": [["Ru", "4c", 0.1247, 0.25, 0.0506], ["Pt", "4c", 0.1167, 0.25, 0.5527], ["P", "4c", 0.3567, 0.25, 0.3114]], "relaxed_in": "r²SCAN", "starting_structure": "a guess, made by putting other elements into another crystal's structure, and relaxing or resizing it with learned potentials"}, "ground_state": {"method": "r²SCAN", "program": "dft", "energy_above_hull_meV_per_atom": 0, "magnetic_order": "none"}, "notes_on_the_results": {"notes": ["By Löwdin's projections, Ru's d orbitals hold 7.52 electrons, and dxy + dx²−y² − (dxz + dyz)/2 − dz² is +0.06, with z along the axis of Vzz. These counts move charge from anions to cations, so they compare only between sites with like neighbours, and to about 0.03 electron. A positive imbalance makes Vzz more positive, but uneven p orbitals, which aren't counted, often outweigh it.", "The remaining notes are on the crystal's structure and ground state.", "Learned potentials relaxed some other structures of this formula and put them higher, and DFT didn't calculate them, so one may still be lower."]}, "run_times": {"this_property": ["r²SCAN single point with electric field gradients, 2 runs (12 atoms): 10 s (540 k-points) and 16 s (1,092 k-points) on 16 vCPUs (AMD EPYC).", "r²SCAN single point (12 atoms, 540 k-points): 14 s on 16 vCPUs (AMD EPYC).", "Together these used 11 vCPU-minutes."]}}